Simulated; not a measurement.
{"defect": "a vacancy of Ti", "place": "4.2 Å inside the electrode from interface 1", "stack": "amorphous HfO₂ and amorphous SiO₂ between TiN(001) electrodes with 1.7 more O per nm²", "series": ["A vacancy of Ti, in a stack of amorphous HfO₂ and amorphous SiO₂ between TiN(001) electrodes with 1.7 more O per nm², by its depth"], "model": "The clean cell has 311 atoms and an area of 116 Å², with sides of 10.8 and 10.8 Å. It repeats the electrode and the oxide with no vacuum, so it's a shorted capacitor with two interfaces, whose outer planes of metal are 23.0 Å apart. The amorphous HfO₂ lies at interface 1 and reaches 12.2 Å from it, and the amorphous SiO₂ at interface 2. The electrode is 5 atomic planes of rock-salt TiN(001). It has r²SCAN's lattice. The oxide has 2 O atoms beyond its formula for each interface. So thin a glass lies partly in layers along the electrodes. The clean stack has fields of its own, which a charged defect feels: its bands fall towards the boundary between the oxides from both sides, by about 1.2 eV through the SiO₂. The learned potential PET-MAD melted the oxide and cooled it over 19 ps to its bulk's density, with springs that kept the electrode whole, the silica fully bonded and the layers from mixing. r²SCAN took the lowest of 3 such stacks, tried 56 local disturbances on it (none of the last round lowered it by over 0.06 eV), and relaxed its atoms and period. It is one model, and a real interface has many structures. A barrier comes from a straight line through the oxide's inner potentials, extended towards the metal, though in a glass they can bend. ", "method": "Plane-wave PAW DFT, with waves that fade out about a cutoff of 510 eV and end at 561, a shifted 2×2×1 k-mesh and 0.2 eV of Gaussian smearing, extrapolated to none. The meta-GGA r²SCAN relaxed all the atoms. The screened hybrid HSE06, the meta-GGA LAK and the GGA PBEsol are single points on its structures. Each functional's last run had a search for lower electronic states, and a free spin unless a note says otherwise. A hybrid gives the oxide the widest gap of these, and is the least suited to the metal. The learned potential PET-MAD relaxed 19 starts at this site. r²SCAN relaxed 1 of the resulting forms. Before r²SCAN's lowest form was chosen, another learned potential relaxed 64 distortions of the best so far, which gave no new form to try. The lattice is the clean stack's. Every formation energy includes r²SCAN's step to a 4×4×1 mesh, which is −0.04 eV. The oxide's band edges are its bulk's in the same functional, lined up by the potential at its inner atoms. A glass's lie in the tails of its bands. The cell is neutral, so any charge on the defect comes from the electrodes, whose Fermi level sets it. Every value is for this cell's 8.6 × 10¹³ defects per cm², with no correction to a lone defect. Inside the oxide that density favours smaller charges, lowers a positive defect's levels and raises a negative one's. No value has vibrations or temperature.", "known_errors": "Against 10 measured barriers for electrons, in stacks with stoichiometric interfaces, HSE06 was 1.34 eV off on average (42% of their size), mostly too low. That failed our check, as it did no better between like cases than predicting no change. Against 8 measured barriers for electrons, in stacks with oxidised interfaces, HSE06 was 0.80 eV off on average (25% of their size), mostly too low. That failed our check, as it did no better between like cases than predicting no change. A defect's shift of the barrier had the measured sign in 9 of 9 cases in HSE06, as a median over sites, though 7 of those medians were under 0.1 eV. No formation energy or size of a shift was checked. Where this model's barriers differ from a real gate's, a defect inside the oxide can take another charge there, and its energy differs by about its charge times that. In r²SCAN, doubling the cell's area (at one k-point) lowered the formation energies of charged defects inside the oxide by 0.07 to 0.21 eV in HfO₂ (four cases, averaging 3.5% of their mean size) and by 0.4 to 0.5 eV in SiO₂ (three, 23%). It moved two in amorphous Al₂O₃ by −0.1 and +0.7 eV, the second of which had rebuilt the small cell's glass, and two at an interface by up to 0.06 eV. A harder search, from other random starts, agreed within 0.02 eV in 22 of 23 sampled cases, and lowered one O vacancy in a glass by 1.4 eV (23%). Both used only PET-MAD. Further starts from another learned potential lowered 5 of 50 cases by over 0.1 eV, by a median of 0.4 eV (19%) and up to 4.8, and the method says whether this case had those. No search annealed, so a lower form can still be missed, above all in a glass.", "conventions": "A formation energy exchanges atoms with hcp Ti. A solid element has its r²SCAN structure and no spin, and a hybrid's energy for a metal is a doubtful zero. Edges and peaks count from the Fermi level, and the near atoms' places from the defect, with z rising through the oxide from interface 1 to 2. The barrier runs from the Fermi level to the oxide's conduction edge. The bands' shift fades towards a far electrode because the two are shorted. The barrier's shift follows that of the bands back to the nearer interface, and a positive one raises the electrode's effective work function.", "the_site_in_the_clean_stack_in_r²SCAN": [{"atom": "Ti58", "bonds_angstrom": ["N 2.11", "N 2.11", "N 2.11", "N 2.12", "N 2.12", "N 2.18"], "bader_charge": 1.81}], "formation_energy_eV": {"HSE06": 2.67, "LAK": 2.31, "r²SCAN": 3.0, "PBEsol": 3.58}, "shift_of_that_barrier_eV": {"HSE06": -0.04, "LAK": -0.03, "r²SCAN": -0.03, "PBEsol": -0.02}, "agreement_of_the_functionals": {"formation_energy": "the same sign in all, with a spread of 1.27 eV, or 44% of its mean size", "shift_of_the_barrier": "within 0.02 eV of zero in some, with a spread of 0.02 eV"}, "relaxed_structure": {"r²SCAN": {"bonds_angstrom": {"N80": {"Ti87": 2.04, "Ti100": 2.06, "Ti81": 2.07, "Ti110": 2.07, "Ti88": 2.09}, "N56": {"Ti36": 2.07, "Ti66": 2.07, "Ti76": 2.07, "Ti88": 2.09, "Ti67": 2.1}, "N53": {"Ti81": 2.05, "Ti29": 2.05, "Ti57": 2.07, "Ti71": 2.07, "Ti78": 2.09}, "N55": {"Ti87": 2.05, "Ti66": 2.05, "Ti57": 2.08, "Ti35": 2.08, "Ti65": 2.09}, "N68": {"Ti76": 2.06, "Ti100": 2.06, "Ti71": 2.07, "Ti48": 2.07, "Ti72": 2.09}, "N28": {"Ti29": 2.02, "Ti36": 2.02, "Ti35": 2.07, "Ti48": 2.07, "Ti6": 2.23}}, "distances_across_the_vacancy_angstrom": {"N53–N68": {"now": 3.08, "clean": 2.98}, "N56–N55": {"now": 3.08, "clean": 2.98}, "N56–N68": {"now": 3.09, "clean": 3.0}, "N68–N28": {"now": 3.11, "clean": 3.0}, "N53–N55": {"now": 3.1, "clean": 3.0}, "N80–N56": {"now": 3.11, "clean": 3.0}}, "largest_move_of_a_host_atom_angstrom": {"within 5 Å": 0.1, "beyond": 0.03}, "near_atoms_angstrom": {"N56": [-2.13, -0.43, -0.03], "N53": [2.14, 0.44, -0.04], "N80": [0.01, 0.0, 2.19], "N68": [-0.42, 2.15, -0.05], "N55": [0.43, -2.15, -0.03], "N28": [0.0, 0.01, -2.27], "Ti87": [0.39, -2.0, 2.01], "Ti100": [-0.38, 2.01, 2.01], "Ti81": [2.02, 0.42, 2.01], "Ti29": [1.97, 0.43, -2.09], "Ti36": [-1.98, -0.39, -2.09], "Ti76": [-2.41, 1.62, -0.03], "Ti66": [-1.6, -2.43, -0.01], "Ti57": [2.44, -1.61, -0.05], "Ti88": [-2.04, -0.41, 2.06], "Ti71": [1.62, 2.44, -0.02], "Ti35": [0.38, -2.02, -2.11], "Ti48": [-0.4, 2.04, -2.11], "Ti110": [0.06, 0.0, 4.26], "Ti67": [-4.19, -0.84, -0.04], "Ti78": [4.19, 0.84, -0.04], "Ti72": [-0.83, 4.2, 0.03], "Ti65": [0.84, -4.2, 0.01], "Ti6": [-0.02, -0.02, -4.5]}}}, "electrons": {"HSE06": {"oxide_edges_nearest_the_defect_in_the_clean_stack_eV": {"valence": -4.18}, "bader_charges": {"N80": -1.73, "N56": -1.75, "N53": -1.75, "N55": -1.75, "N68": -1.75, "N28": -1.72}, "their_changes_from_the_clean_stack": {"N80": 0.14, "N56": 0.13, "N53": 0.14, "N55": 0.14, "N68": 0.14, "N28": 0.12}, "spin_on_the_near_atoms_muB": 0.0, "shift_of_the_oxide's_bands_eV_by_distance_from_that_interface": {"5 Å": -0.03, "8 Å": -0.03, "11 Å": -0.03, "15 Å": -0.02, "18 Å": -0.01}}, "LAK": {"oxide_edges_nearest_the_defect_in_the_clean_stack_eV": {"valence": -3.49}, "bader_charges": {"N80": -1.75, "N56": -1.77, "N53": -1.77, "N55": -1.77, "N68": -1.77, "N28": -1.74}, "their_changes_from_the_clean_stack": {"N80": 0.15, "N56": 0.13, "N53": 0.15, "N55": 0.14, "N68": 0.14, "N28": 0.12}, "spin_on_the_near_atoms_muB": 0.0, "shift_of_the_oxide's_bands_eV_by_distance_from_that_interface": {"5 Å": -0.02, "8 Å": -0.02, "11 Å": -0.02, "15 Å": -0.01, "18 Å": 0.0}}, "r²SCAN": {"oxide_edges_nearest_the_defect_in_the_clean_stack_eV": {"valence": -3.34}, "bader_charges": {"N80": -1.69, "N56": -1.7, "N53": -1.7, "N55": -1.71, "N68": -1.71, "N28": -1.68}, "their_changes_from_the_clean_stack": {"N80": 0.14, "N56": 0.13, "N53": 0.14, "N55": 0.14, "N68": 0.14, "N28": 0.12}, "spin_on_the_near_atoms_muB": 0.0, "shift_of_the_oxide's_bands_eV_by_distance_from_that_interface": {"5 Å": -0.02, "8 Å": -0.02, "11 Å": -0.02, "15 Å": -0.01, "18 Å": 0.0}}, "PBEsol": {"oxide_edges_nearest_the_defect_in_the_clean_stack_eV": {"valence": -2.91}, "bader_charges": {"N80": -1.59, "N56": -1.6, "N53": -1.6, "N55": -1.61, "N68": -1.61, "N28": -1.58}, "their_changes_from_the_clean_stack": {"N80": 0.14, "N56": 0.13, "N53": 0.14, "N55": 0.14, "N68": 0.14, "N28": 0.11}, "spin_on_the_near_atoms_muB": 0.0, "shift_of_the_oxide's_bands_eV_by_distance_from_that_interface": {"5 Å": -0.02, "8 Å": -0.02, "11 Å": -0.02, "15 Å": -0.01, "18 Å": 0.0}}}, "run_times": ["search of the defect's forms with the learned potential PET-MAD (310 atoms): 199 s on 16 vCPUs (AMD EPYC).", "relaxation with r²SCAN, 2 runs (310 to 311 atoms): 142 to 637 s each on 16 vCPUs (AMD EPYC, Intel Xeon 6975P-C).", "single point with r²SCAN, 4 runs (310 to 311 atoms): 472 to 2,233 s each on 32 vCPUs (AMD EPYC, AMD EPYC 9755).", "relaxations with a learned potential, and not DFT (310 atoms): 10 s on one shared H100.", "single point with HSE06, 2 runs (310 to 311 atoms): 339 to 417 s each on one H100.", "run in the DFT code that needed a larger machine (310 atoms): 992 s on 60 vCPUs (AMD EPYC).", "single point with LAK, 2 runs (310 to 311 atoms): 738 to 2,644 s each on 32 vCPUs (AMD EPYC, AMD EPYC 9755).", "single point with PBEsol, 2 runs (310 to 311 atoms): 500 to 1,896 s each on 32 vCPUs (AMD EPYC, AMD EPYC 9755)."]}